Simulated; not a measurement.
{"formula": "IrSi", "space_group": "Pnma", "property": "relaxed structure and ground state", "method": {"name": "rev-vdW-DF2", "program": "VASP 6.6.1", "in_general": "The crystal is relaxed with density functional theory in VASP, a plane-wave PAW code, using rev-vdW-DF2, a nonlocal van der Waals functional, with spin. DFT starts from a learned potential's guess (PET-MAD or PET-OMat) where that lies near the starting structure, and from the starting structure too where the guess goes far. A few collinear magnetic orders are tried wherever a moment survives, and the relaxation keeps the starting symmetry unless such an order lowers it. All this is at 0 K, for perfectly ordered crystals, without zero-point energy, spin–orbit coupling or a Hubbard U. VASP gives the energies, forces and stresses, and our own optimiser moves the atoms and the cell, with the stress corrected for the finite cutoff."}, "structure": {"cell": {"a": 5.558, "b": 3.281, "c": 6.273}, "sites": [["Ir", "4c", 0.0029, 0.25, 0.2048], ["Si", "4c", 0.1826, 0.25, 0.5643]], "relaxed_in": "rev-vdW-DF2", "starting_structure": "a measured one from the Crystallography Open Database", "before_relaxation": {"space_group": "Pnma", "cell": {"a": 5.558, "b": 3.211, "c": 6.273}, "sites": [["Ir", "4c", 0.005, 0.25, 0.2], ["Si", "4c", 0.19, 0.25, 0.57]]}}, "values": {"volume_Å3_per_atom": 14.3, "density_g_per_cm3": 12.79, "formation_energy_eV_per_atom": -0.653, "band_gap_eV": 0.0, "magnetic_order": "none"}, "measured": ["Measured at an unlisted temperature: a = 5.558 Å, b = 3.211 Å and c = 6.273 Å (Korst et al., Journal of Physical Chemistry 61, 1541, 1957; COD 1527672). The relaxed volume is 2.2% larger. In the measured cell, the relaxed fractional coordinates put every atom within 0.06 Å of its measured place."], "notes_on_the_results": {"notes": ["Relaxed IrSi: space group Pnma, 8 atoms in the primitive cell, 14.30 Å³ per atom, 12.79 g/cm³", "Neighbours: Ir has 6 Si at 2.42 to 2.55 Å and 4 Ir (2 at 2.84 and 2 at 3.05 Å). Si has 6 Ir at 2.42 to 2.55 Å and 2 Si at 2.73 Å.", "Formation energy: −0.653 eV per atom, from fcc Ir (space group Fm-3m) and Si (space group Fd-3m).", "Magnetism: no moments. No lower state came from starting with parallel spins.", "Band gap (rev-vdW-DF2): none, so it is a metal. The density of states at the Fermi level, averaged over about 0.1 eV, is 0.40 per eV per atom."]}, "run_times": {"this_calculation": ["VASP, rev-vdW-DF2 single point, 4 runs (8 atoms): from 28 s (54 k-points, spin-polarised, light settings) to 50 s (224 k-points, spin-polarised, light settings) on 16 vCPUs, summing to 2.6 min.", "The learned potential PET-OMat, finite-difference Hessian to precondition DFT's relaxation, 2 runs (8 atoms): 10 to 11 s each on 4 vCPUs (Intel Xeon).", "VASP, rev-vdW-DF2 relaxation, 2 runs (8 atoms): 2.2 min (400 k-points, 3 steps) and 3.4 min (168 k-points, 6 steps) on 16 vCPUs.", "VASP, rev-vdW-DF2 single point with band energies (8 atoms, 400 k-points, bands at 198 k-points): 1.8 min on 16 vCPUs (Intel Xeon).", "Together these used 2.7 vCPU-hours."]}}